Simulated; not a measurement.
{"material": "amorphous SiO₂/largely crystalline HfO₂ with an oxide layer of 75% Al and 25% Ti", "family": "dipole layers between amorphous silica and largely crystalline hafnia", "design": {"dopant": "Al", "codopant": "Ti", "share": 25}, "added_cations_1e14_per_cm2": {"Al": 5.44, "Ti": 1.81}, "method": "Learned potentials made this structure. NEP89 quenched the two films, and PET-MAD relaxed them, and then, with every mass set to 25 u, melted the middle of the stack at 5000 K, held it at 3200 K for 4.5 ps, cooled it to 1400 K in 9 ps and then to 100 K, and relaxed it. r²SCAN at 500 eV (PAW, Γ point, dipole correction) then relaxed it for up to 12 steps, towards 0.12 eV/Å. Atoms tagged 0 stayed where the potentials put them, and those tagged 2 moved as one body. The undoped stacks' and crystalline oxides' values were calculated beforehand in the DFT code, with the same PAW files. A threshold shift is the vacuum step of a blank, which is the same stack with a layer of HfO₂, less this stack's.", "check_against_measurements": "This method missed its check: for six elements, differences between mean shifts were 0.32 V off, where 0.25 was allowed and predicting no change gives 0.44. That supports a large change's direction, and not its size. The other quantities are unchecked. Measured with Al alone, in other stacks: +40 mV for each 10¹⁴/cm² (Suarez-Segovia et al., IEEE Electron Device Letters), and +0.12 V for 0.56 nm of its oxide (Zheng et al., IEEE Transactions on Electron Devices, 2022). Measured with Ti alone, in other stacks: about +0.25 V for 1 nm of its oxide (Maeng et al., Applied Physics Letters 96, 082905, 2010).", "limits": "There is no silicon channel, gate metal or fixed charge, and the layer was put at the interface by hand. The potentials have no explicit long-range electrostatics. PET-MAD's energies favour large dipoles more than r²SCAN's do, so it probably exaggerates differences between layers. The slab's free faces can set its gap. The melt's height is fixed by an assumed volume for each oxide, which the added thickness mostly repeats.", "note": "This is one small glass. Its step scatters from glass to glass by 0.6 to 1.2 V, depending on the layer, so only the mean of many is a prediction. A state's shares are as the DFT code divides it among the atoms, and another division would give other shares.", "zero_of_the_shifts": "The blank only adds HfO₂ to HfO₂, which should shift nothing, yet its vacuum step lies 0.26 ± 0.05 V from that of the stack with no layer, for an unknown cause. So the zero of these shifts is unsure by about that much, and those from the blank were mostly more negative than the measured ones.", "threshold_shift_of_all_cells_V": {"mean": 0.167, "standard_error": 0.069, "cells": 128, "mean_from_the_stack_with_no_layer": 0.431}, "r2SCAN": {"vacuum_step_hafnia_less_silica_eV": -2.808, "slab_gap_eV": 3.524, "highest_filled_state_shares": {"O": 0.95, "Si": 0.03, "Hf": 0.0, "Al": 0.01, "Ti": 0.0}, "lowest_empty_state_shares": {"O": 0.4, "Si": 0.0, "Hf": 0.6, "Al": 0.0, "Ti": 0.0}, "threshold_shift_V": 0.804, "largest_force_left_eV_per_angstrom": 0.095, "dopants": {"Al": {"effective_coordination_number": 4.32, "oxygen_bond_angstrom": 1.797, "share_of_its_oxygens_on_Si": 0.45, "share_of_its_oxygens_on_Hf": 0.55}, "Ti": {"effective_coordination_number": 3.89, "oxygen_bond_angstrom": 1.819, "share_of_its_oxygens_on_Si": 0.75, "share_of_its_oxygens_on_Hf": 0.25}}, "Si_O_Si_bridges": 39, "oxygens_on_one_Si": 18, "O_O_bonds": 0}, "structure_from_the_learned_potentials": {"cell_angstrom": [10.5, 10.5, 29.0], "elements": "O O Si O Si Si Si O O O O Si O O O O O O O Si O Si O Si O Si Si O O Si O Si O O O O O Si O O Si O Si Si O O Si O O O O Si Si O O O Si O Si O O O O O O O O Si O Si Si O Hf O O Hf O Hf O O Hf O Hf O O O O O Hf Hf O O Hf O O O O Hf O O Hf O O O O O O O Hf Hf O O O O Hf O Hf O Hf Hf O O Hf Hf Hf O O Hf O O Hf O Hf O O O O Hf O Hf O O O O O Al O Al Ti O O O Al O O Ti O Al O O Al O Al O O", "tags": "011100011011011010010101011011011011110001000101111110110001100010011101221111111222212112211211212112111122122121222221122211212222211122112121111111111111111111111", "positions_angstrom": [[1.367, 3.552, 9.156], [1.055, 5.121, 11.203], [6.896, 4.832, 9.659], [6.703, 2.514, 12.543], [2.68, 0.043, 7.361], [1.785, 3.06, 7.66], [7.221, 2.867, 6.045], [5.57, 7.966, 12.899], [9.019, 9.124, 10.973], [1.906, 1.447, 7.593], [6.76, 9.866, 11.783], [4.081, 7.932, 12.25], [5.672, 4.278, 8.748], [9.938, 7.076, 15.454], [3.54, 4.292, 10.504], [3.459, 10.0, 8.707], [4.825, 4.296, 12.854], [0.466, 3.497, 6.734], [2.461, 7.602, 8.686], [3.124, 2.295, 16.32], [6.526, 1.433, 5.643], [9.294, 8.51, 14.876], [8.234, 2.994, 7.397], [7.835, 10.14, 10.604], [9.153, 5.465, 6.667], [4.545, 5.117, 11.477], [8.011, 2.595, 11.523], [6.089, 9.77, 6.877], [8.285, 1.18, 10.791], [6.806, 8.987, 13.143], [8.081, 5.749, 8.985], [0.117, 9.016, 10.996], [7.672, 3.614, 10.332], [5.876, 3.805, 6.258], [2.664, 0.748, 13.572], [0.598, 7.605, 11.59], [5.98, 5.553, 10.823], [1.959, 3.896, 10.714], [10.291, 7.312, 7.98], [7.688, 7.738, 7.455], [4.943, 3.433, 7.568], [0.102, 9.354, 14.442], [8.811, 6.591, 7.788], [9.366, 3.856, 6.515], [3.839, 0.305, 6.213], [3.938, 8.645, 10.812], [5.399, 0.698, 6.61], [2.045, 2.87, 12.034], [9.502, 5.856, 12.734], [7.138, 4.758, 14.179], [1.413, 6.131, 13.693], [0.527, 6.162, 12.342], [6.707, 5.741, 15.566], [5.242, 8.067, 8.667], [9.129, 3.166, 12.49], [2.915, 2.952, 14.821], [3.756, 8.474, 9.239], [8.5, 3.417, 5.125], [6.584, 8.789, 8.045], [2.976, 8.578, 13.204], [5.269, 5.282, 16.115], [1.533, 9.385, 7.064], [3.312, 3.668, 7.358], [7.314, 9.8, 9.094], [8.377, 1.853, 15.035], [0.505, 9.265, 9.457], [5.182, 1.82, 7.8], [2.053, 2.262, 13.565], [5.67, 2.671, 14.861], [6.029, 3.565, 13.585], [1.046, 8.33, 8.243], [0.855, 10.14, 11.89], [8.267, 9.59, 22.341], [4.769, 0.526, 23.868], [6.402, 3.809, 18.241], [0.938, 0.206, 18.278], [1.273, 9.474, 20.198], [4.652, 5.175, 18.0], [8.295, 9.228, 20.155], [4.825, 9.132, 20.062], [10.087, 2.777, 19.663], [10.014, 5.458, 22.059], [1.262, 4.339, 22.344], [3.017, 0.202, 22.056], [3.015, 5.45, 22.05], [8.401, 9.155, 16.076], [10.017, 0.208, 22.048], [6.828, 8.868, 18.007], [10.189, 2.354, 15.876], [6.517, 6.926, 23.441], [1.265, 0.524, 23.869], [2.832, 9.663, 18.109], [5.1, 0.146, 18.033], [1.262, 2.967, 23.819], [1.141, 5.606, 16.739], [9.887, 0.678, 16.956], [4.762, 2.968, 23.823], [7.919, 5.19, 18.721], [3.014, 2.924, 21.863], [4.911, 9.15, 16.528], [6.234, 2.604, 19.797], [8.264, 5.778, 23.875], [6.656, 7.292, 15.316], [1.03, 4.2, 20.111], [1.332, 6.974, 19.657], [1.482, 1.771, 19.438], [10.015, 8.181, 21.862], [6.516, 8.179, 21.858], [6.636, 8.012, 19.788], [10.016, 6.928, 23.447], [4.766, 5.777, 23.864], [3.741, 7.209, 18.123], [10.017, 2.932, 21.861], [9.777, 3.492, 17.802], [3.017, 6.923, 23.437], [3.016, 8.176, 21.854], [10.017, 1.675, 23.442], [6.518, 0.207, 22.051], [6.517, 1.673, 23.446], [2.971, 3.136, 19.628], [8.236, 3.762, 20.166], [8.267, 0.525, 23.869], [1.266, 9.59, 22.34], [3.016, 1.673, 23.447], [9.965, 7.805, 19.767], [4.77, 4.068, 20.242], [8.265, 8.22, 23.814], [2.894, 8.292, 19.706], [4.765, 8.218, 23.812], [8.268, 2.966, 23.816], [4.765, 4.335, 22.344], [6.517, 5.454, 22.052], [8.266, 4.342, 22.346], [1.636, 1.678, 16.746], [9.633, 0.897, 19.368], [6.154, 6.263, 18.881], [1.268, 8.218, 23.813], [4.767, 9.589, 22.34], [6.854, 0.841, 19.15], [8.408, 10.288, 18.094], [1.268, 5.777, 23.87], [6.785, 0.553, 16.793], [6.511, 2.928, 21.865], [0.564, 2.108, 14.148], [3.537, 3.374, 17.481], [1.28, 6.729, 15.307], [2.873, 5.055, 18.938], [3.411, 8.407, 16.849], [1.651, 9.762, 13.47], [9.85, 6.024, 18.368], [8.24, 6.695, 20.105], [4.209, 1.129, 16.557], [9.012, 4.477, 13.61], [7.94, 5.492, 16.656], [4.438, 1.622, 19.387], [6.766, 1.222, 15.11], [10.114, 9.013, 18.225], [9.798, 5.537, 16.504], [9.755, 4.298, 15.198], [2.203, 8.093, 15.738], [6.6, 8.872, 16.075], [3.724, 6.398, 11.955], [1.196, 5.532, 18.601], [8.28, 8.421, 13.564], [6.418, 9.958, 14.42]]}, "structure_after_r2SCAN": {"cell_angstrom": [10.5, 10.5, 29.0], "elements": "O O Si O Si Si Si O O O O Si O O O O O O O Si O Si O Si O Si Si O O Si O Si O O O O O Si O O Si O Si Si O O Si O O O O Si Si O O O Si O Si O O O O O O O O Si O Si Si O Hf O O Hf O Hf O O Hf O Hf O O O O O Hf Hf O O Hf O O O O Hf O O Hf O O O O O O O Hf Hf O O O O Hf O Hf O Hf Hf O O Hf Hf Hf O O Hf O O Hf O Hf O O O O Hf O Hf O O O O O Al O Al Ti O O O Al O O Ti O Al O O Al O Al O O", "tags": "011100011011011010010101011011011011110001000101111110110001100010011101221111111222212112211211212112111122122121222221122211212222211122112121111111111111111111111", "positions_angstrom": [[1.367, 3.552, 9.156], [0.986, 4.904, 11.29], [6.899, 4.817, 9.646], [6.462, 2.544, 12.341], [2.68, 0.043, 7.361], [1.785, 3.06, 7.66], [7.221, 2.867, 6.045], [5.482, 7.766, 12.716], [9.004, 9.103, 10.992], [1.906, 1.447, 7.593], [6.669, 9.783, 11.71], [3.96, 7.845, 12.16], [5.672, 4.278, 8.748], [9.619, 6.986, 15.404], [3.504, 4.125, 10.492], [3.459, 10.0, 8.707], [4.61, 4.349, 12.853], [0.466, 3.497, 6.734], [2.461, 7.602, 8.686], [2.762, 2.25, 16.194], [6.526, 1.433, 5.643], [9.019, 8.438, 14.826], [8.234, 2.994, 7.397], [7.808, 10.094, 10.605], [9.153, 5.465, 6.667], [4.459, 5.065, 11.399], [7.871, 2.568, 11.458], [6.089, 9.77, 6.877], [8.217, 1.134, 10.821], [6.63, 8.85, 13.02], [8.081, 5.749, 8.985], [0.097, 8.912, 10.973], [7.696, 3.566, 10.226], [5.876, 3.805, 6.258], [2.401, 0.584, 13.754], [0.51, 7.414, 11.382], [5.958, 5.449, 10.855], [1.923, 3.748, 10.711], [10.291, 7.312, 7.98], [7.688, 7.738, 7.455], [4.943, 3.433, 7.568], [-0.195, 9.307, 14.422], [8.811, 6.591, 7.788], [9.366, 3.856, 6.515], [3.839, 0.305, 6.213], [3.853, 8.706, 10.811], [5.399, 0.698, 6.61], [1.968, 2.609, 11.937], [9.328, 5.826, 12.602], [6.898, 4.708, 14.094], [1.194, 6.111, 13.65], [0.382, 6.053, 12.254], [6.372, 5.674, 15.44], [5.242, 8.067, 8.667], [8.908, 3.138, 12.502], [2.63, 2.908, 14.704], [3.756, 8.474, 9.239], [8.5, 3.417, 5.125], [6.584, 8.789, 8.045], [2.96, 8.439, 13.245], [4.933, 5.184, 15.964], [1.533, 9.385, 7.064], [3.312, 3.668, 7.358], [7.314, 9.8, 9.094], [8.092, 1.713, 14.829], [0.505, 9.265, 9.457], [5.182, 1.82, 7.8], [1.825, 2.097, 13.486], [5.424, 2.566, 14.686], [5.812, 3.519, 13.461], [1.046, 8.33, 8.243], [0.868, 9.885, 11.996], [7.833, 9.516, 22.175], [4.335, 0.452, 23.702], [5.984, 3.773, 18.093], [0.541, 0.171, 18.128], [0.879, 9.446, 20.036], [4.235, 5.142, 17.825], [7.872, 9.174, 19.996], [4.398, 9.071, 19.911], [9.672, 2.731, 19.489], [9.58, 5.384, 21.894], [0.828, 4.265, 22.179], [2.583, 0.128, 21.891], [2.581, 5.376, 21.884], [8.056, 9.071, 15.982], [9.583, 0.133, 21.883], [6.414, 8.823, 17.855], [9.862, 2.275, 15.676], [6.082, 6.852, 23.276], [0.83, 0.45, 23.704], [2.426, 9.619, 17.929], [4.73, 0.1, 17.873], [0.828, 2.892, 23.653], [0.814, 5.572, 16.685], [9.513, 0.64, 16.822], [4.327, 2.894, 23.657], [7.484, 5.149, 18.58], [2.58, 2.85, 21.697], [4.534, 9.123, 16.351], [5.823, 2.553, 19.633], [7.829, 5.704, 23.71], [6.293, 7.221, 15.208], [0.617, 4.158, 19.965], [0.924, 6.937, 19.556], [1.064, 1.748, 19.275], [9.581, 8.107, 21.696], [6.081, 8.105, 21.692], [6.209, 7.965, 19.622], [9.582, 6.854, 23.281], [4.332, 5.702, 23.698], [3.302, 7.172, 17.916], [9.583, 2.857, 21.696], [9.413, 3.467, 17.631], [2.582, 6.849, 23.272], [2.582, 8.101, 21.688], [9.583, 1.6, 23.277], [6.083, 0.133, 21.885], [6.082, 1.598, 23.281], [2.577, 3.083, 19.47], [7.814, 3.707, 20.007], [7.833, 0.45, 23.703], [0.832, 9.515, 22.174], [2.582, 1.599, 23.281], [9.54, 7.739, 19.61], [4.37, 4.004, 20.097], [7.831, 8.146, 23.649], [2.473, 8.252, 19.528], [4.331, 8.143, 23.646], [7.834, 2.892, 23.651], [4.331, 4.261, 22.178], [6.082, 5.38, 21.887], [7.832, 4.267, 22.181], [1.279, 1.617, 16.594], [9.225, 0.856, 19.218], [5.72, 6.227, 18.717], [0.834, 8.144, 23.647], [4.333, 9.515, 22.175], [6.451, 0.804, 18.967], [8.024, 10.233, 17.936], [0.834, 5.703, 23.705], [6.433, 0.466, 16.607], [6.077, 2.854, 21.7], [0.304, 2.055, 13.997], [3.104, 3.35, 17.36], [0.933, 6.663, 15.247], [2.505, 5.037, 18.858], [3.035, 8.398, 16.668], [1.535, 9.51, 13.636], [9.464, 5.958, 18.283], [7.801, 6.651, 19.954], [3.875, 1.128, 16.45], [8.772, 4.504, 13.512], [7.592, 5.43, 16.542], [4.032, 1.57, 19.242], [6.48, 1.099, 14.916], [9.728, 8.957, 18.088], [9.462, 5.416, 16.453], [9.476, 4.246, 15.099], [1.82, 8.112, 15.539], [6.236, 8.811, 15.921], [3.57, 6.36, 11.693], [0.824, 5.483, 18.528], [8.063, 8.274, 13.501], [6.128, 9.815, 14.266]]}, "run_times": ["melt and quench of 2 cells with the learned potential PET-MAD, 64 runs (165 atoms): 2,324 to 6,083 s each on 4 vCPUs (AMD EPYC, Intel Xeon).", "r²SCAN relaxation, 128 runs (165 atoms): 109 to 715 s each on 16 vCPUs (AMD EPYC, Intel Xeon).", "HSE06 single point, 4 runs (165 atoms): 461 to 932 s each on 16 vCPUs (AMD EPYC, Intel Xeon)."]}